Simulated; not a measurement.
{"formula": "Cr3Al", "space_group": "Pm-3n", "property": "altermagnetism and spin splitting", "method": {"name": "r²SCAN", "program": "dft", "known_error": "Its classing of a given order agreed with a second analysis for all 137 antiferromagnets in our tests, so it is as sure as the calculated order and structure."}, "notes": ["The remaining notes are on the crystal's structure and ground state.", "r²SCAN puts the magnetic metals Cr, Fe and Co too low in energy beside many of their compounds, so one that has been made can seem unstable, most of all where that element is among its competing phases.", "r²SCAN can give a metal moments that are too large, or that the real one lacks, and can choose the wrong order.", "r²SCAN's large moments on Cr made several metals' volumes over 5% too large in our tests."], "caution": "The crystal's structure or ground state is in some doubt; see the notes after the results.", "structure": {"cell": {"a": 4.88}, "sites": [["Cr", "6c", 0.25, 0, 0.5], ["Al", "2a", 0, 0, 0]], "relaxed_in": "r²SCAN", "starting_structure": "a calculated one from the Alexandria database"}, "values": {"is_altermagnet": false, "largest_spin_moment_within_a_sphere_μB": 2.94}, "ground_state": {"method": "r²SCAN", "program": "dft", "energy_above_hull_meV_per_atom": 141, "magnetic_order": "antiferromagnetic"}, "notes_on_the_results": {"notes": ["In the calculated order, spins are opposed in all of the Cr–Cr pairs at 2.44 Å and in half at 2.99 Å. The real crystal's pattern can be another.", "It isn't an altermagnet, since an inversion takes one spin's atoms to the other's, which makes the two spins' bands the same at every k-point. None of the orders that were searched is one.", "The remaining notes are on the crystal's structure and ground state.", "In its magnetic order, a distortion strains the crystal by up to 0.6% and shifts atoms by up to 0.09 Å, which is averaged out in the structure that is given."]}}